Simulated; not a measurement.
{"formula": "La5PdAg2", "space_group": "Pbam", "property": "plasma frequency and Fermi velocity", "method": {"name": "r²SCAN", "program": "The DFT code and BoltzTraP2 26.3.1", "known_error": "In our tests on 28 metals, its plasma frequencies missed the measured ones by 13% in the median and were mostly too high, most of all in the magnets Fe and FeSn, at 1.7 and 2.6 times the measured."}, "notes": ["BoltzTraP2 interpolated the bands from 1386 irreducible k-points. The sums over the Fermi surface are at 300 K, without spin–orbit coupling. The plasma frequency is Drude's, unscreened. All electrons are taken to have one mean free path λ, which isn't calculated. Correlations that make electrons heavier are left out."], "structure": {"cell": {"a": 7.173, "b": 12.477, "c": 5.321}, "sites": [["La", "2a", 0, 0, 0], ["La", "4g", 0.1627, 0.2962, 0], ["La", "4h", 0.1647, 0.6001, 0.5], ["Pd", "2c", 0, 0.5, 0], ["Ag", "4h", 0.0967, 0.8565, 0.5]], "relaxed_in": "r²SCAN", "starting_structure": "a calculated one from the Alexandria database"}, "values": {"plasma_frequency_eV": 2.15, "rms_fermi_velocity_1e5_m_per_s": 2.17, "resistivity_times_mean_free_path_1e-16_ohm_m2": 24.8, "lowest_plasma_frequency_eV": 1.79, "highest_plasma_frequency_eV": 2.49, "resistivity_times_mean_free_path_along_best_axis_1e-16_ohm_m2": 19.9, "resistivity_times_mean_free_path_along_worst_axis_1e-16_ohm_m2": 33.5}, "ground_state": {"method": "r²SCAN", "program": "dft", "energy_above_hull_meV_per_atom": 49, "magnetic_order": "none"}, "notes_on_the_results": {"notes": ["The plasma frequency is 2.49 eV along c, 2.10 along b and 1.79 along a, with a root mean square of 2.15. On their own k-mesh, these sums have 1.12 states per eV and atom at the Fermi level.", "The resistivity times λ is 19.9 × 10⁻¹⁶ Ω m² along c, 24.5 along b and 33.5 along a, with a harmonic mean of 24.8."]}, "run_times": {"this_property": ["r²SCAN single point with band energies, 10 runs (16 atoms, 108 k-points): from 26 s (bands at 224 k-points) to 2.4 min (bands at 560 k-points) on 16 vCPUs, summing to 14 min.", "BoltzTraP2, band interpolation and Boltzmann transport, 5 runs (16 atoms, 15 bands): from 4 s (40 irreducible k-points) to 16 s (1,386 irreducible k-points) on 4 vCPUs (AMD EPYC), summing to 33 s.", "Together these used 3.8 vCPU-hours."]}}